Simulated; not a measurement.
{"formula": "C12H14N2O6P2Zn", "space_group": "P-1", "property": "Bader charges", "method": {"name": "r²SCAN+rVV10, with Bader's analysis of the density", "program": "our DFT code", "known_error": "In our tests on over 100 crystals, our DFT code's and VASP's mean charges of an element differed by 0.01 e in the median, and by about 0.3 e at most, in perchlorates, where our DFT code's match a calculation with all the electrons."}, "notes": ["Sites are numbered by element in the order of the structure's list, and are given only where an element's atoms differ by 0.05 e or more.", "A Bader charge is not an oxidation state: in a salt it's usually smaller, and in an alloy it also counts how the atoms share the space.", "Our own script averages the atoms' charges, and gives any maximum of the density on a bond between two like atoms of a non-metal or metalloid to those atoms.", "The remaining notes are on the crystal's structure and ground state.", "The gap in r²SCAN+rVV10 is typically 20 to 30% too narrow, by our tests."], "values": {"mean_charges_e": {"N": -1.34, "H": 0.17, "Zn": 1.41, "C": 0.06, "P": 3.67, "O": -1.51}, "charges_of_unlike_sites_e": {"H1": 0.65, "H2": 0.1, "H3": 0.09, "H4": 0.66, "H5": 0.03, "H6": 0.11, "H7": 0.08, "H8": 0.11, "H9": 0.11, "H10": 0.1, "H11": 0.08, "H12": 0.07, "H13": 0.09, "H14": 0.04, "C1": -0.02, "C2": 0.52, "C3": -0.68, "C4": 0.54, "C5": -0.02, "C6": -0.01, "C7": -0.01, "C8": 0.54, "C9": -0.03, "C10": 0.57, "C11": -0.01, "C12": -0.69, "O1": -1.47, "O2": -1.54, "O3": -1.53, "O4": -1.54, "O5": -1.48, "O6": -1.52}, "mean_basin_volumes_Å3": {"N": 12.9, "H": 5.4, "Zn": 10.0, "C": 10.2, "P": 3.4, "O": 16.8}}, "structure": {"cell": {"a": 5.486, "b": 10.639, "c": 12.299, "alpha": 97.1, "beta": 90.41, "gamma": 103.28}, "sites": [["N", "2i", 0.0223, 0.016, 0.328], ["N", "2i", 0.4047, 0.076, 0.202], ["H", "2i", -0.0185, 0.395, 0.9324], ["H", "2i", 0.0845, 0.7078, 0.2674], ["H", "2i", 0.0974, 0.9264, 0.9523], ["H", "2i", 0.1038, 0.5323, 0.761], ["H", "2i", 0.1594, 0.5962, 0.4298], ["H", "2i", 0.2399, 0.9199, 0.5775], ["H", "2i", 0.2536, 0.4642, 0.4761], ["H", "2i", 0.2302, 0.166, 0.9338], ["H", "2i", 0.2755, 0.3313, 0.6111], ["H", "2i", 0.3483, 0.7794, 0.8638], ["H", "2i", 0.3985, 0.7568, 0.1744], ["H", "2i", 0.3892, 0.4998, 0.8841], ["H", "2i", 0.4427, 0.1437, 0.5294], ["H", "2i", 0.4289, 0.6303, 0.9901], ["Zn", "2i", 0.1992, 0.2034, 0.2892], ["C", "2i", 0.0111, 0.7885, 0.3045], ["C", "2i", 0.1157, 0.9154, 0.2842], ["C", "2i", 0.1378, 0.5345, 0.4958], ["C", "2i", 0.1747, 0.0059, 0.6083], ["C", "2i", 0.1918, 0.2335, 0.6279], ["C", "2i", 0.2591, 0.9661, 0.907], ["C", "2i", 0.2869, 0.1291, 0.5836], ["C", "2i", 0.3325, 0.9494, 0.214], ["C", "2i", 0.3337, 0.0976, 0.8962], ["C", "2i", 0.3971, 0.8827, 0.8569], ["C", "2i", 0.4589, 0.8589, 0.1647], ["C", "2i", 0.4968, 0.4532, 0.0425], ["P", "2i", 0.187, 0.3921, 0.0877], ["P", "2i", 0.2565, 0.6387, 0.6203], ["O", "2i", 0.0201, 0.3306, 0.9793], ["O", "2i", 0.0893, 0.7317, 0.6462], ["O", "2i", 0.0926, 0.5062, 0.1452], ["O", "2i", 0.1857, 0.2808, 0.1516], ["O", "2i", 0.2494, 0.5452, 0.7114], ["O", "2i", 0.47, 0.299, 0.3948]], "relaxed_in": "r²SCAN+rVV10", "starting_structure": "a measured one from the Crystallography Open Database"}, "ground_state": {"method": "r²SCAN+rVV10", "program": "our DFT code", "energy_above_hull_meV_per_atom": 140, "magnetic_order": "none"}, "run_times": {"this_property": ["Our DFT code, r²SCAN+rVV10 single point with Bader charges (74 atoms, 60 k-points): 55 s on 16 vCPUs (AMD EPYC)."]}}